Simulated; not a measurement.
{"formula": "Mn3Pt", "space_group": "P-4m2", "property": "thermal expansion", "method": {"name": "the quasi-harmonic approximation to first order (Grüneisen's relation), by finite displacements in r²SCAN", "program": "The DFT code for the forces and stresses, with our own scripts for the phonons and their sums", "known_error": "In our test of r²SCAN on 24 metals, mostly elements, the mean coefficient near 300 K was typically 10% from the measured one, and nine in ten were within 27%, while along an axis r²SCAN and PBEsol differed by up to 7 × 10⁻⁶/K in seven metals, and by 17 in a layered one."}, "notes": ["The phonons are frozen waves at 12 special wavevectors, in supercells of up to 32 atoms, with the crystal pulled and pushed by up to 0.8%.", "The modes and the stiffness are kept as at 0 K, so above 300 K a real crystal's coefficient usually rises further than these do.", "The full quasi-harmonic approximation, which lets the crystal soften as it swells, is no surer than the first order. Here the full approximation takes each frequency as a straight line in the strain. In our test on seven cubic crystals, a fifth to a third of its rise over the first-order value came from that simplification.", "The listed modes are at the volume of 0 K, and their Grüneisen parameters are for pressure from all sides. A single mode's is less sure than a group's, above all at a low frequency.", "In a metal the axes are much less sure than their mean.", "Left out are defects, melting and other changes of phase, and any anharmonicity beyond the modes' shift with strain.", "The spins are held in their order of 0 K at every temperature, so the change of volume as that order is lost, as in Invar, is left out too, as is their heat capacity.", "In our test the first-order coefficient in plain r²SCAN was 15% too low for Ti, and 11% for Cu.", "Heat's excitation of an ion's low-lying d or f levels isn't calculated, so where such levels are unequally filled the axes can be far off.", "In our test of r²SCAN on magnetic metals, the mean coefficient was 1% too high for Fe, 18% too high for Co, 19% too low for Ni (against values from memory), and 2.4 times the measured one for Cr, which is near its Néel point.", "A mean coefficient is over the directions, and at one temperature unless a range is named. The bulk moduli are Reuss's bound. Those at 0 and 300 K are the static lattice's at those temperatures' volumes, so they have only the softening that comes from swelling. The modes are grouped by frequency, and their Grüneisen parameters are weighted by heat capacity. Those, the thermal pressures and any compliances are at the volume of 0 K with zero-point motion, and the mean coefficient is the thermal pressure over three times the modulus there.", "Wavevectors q are in the reciprocal axes of the conventional cell.", "The values leave out spin–orbit coupling.", "The remaining notes are on the crystal's structure and ground state.", "A real form can lie above another if it is made at high pressure or temperature. DFT can also misrank two forms, as r²SCAN puts rutile above anatase, and hcp Co above bcc.", "r²SCAN can give a metal moments that are too large, or that the real one lacks, and can choose the wrong order.", "r²SCAN's large moments on Mn made several metals' volumes over 5% too large in our tests."], "caution": "Some of these results are doubtful; see the notes after them.", "structure": {"cell": {"a": 3.807, "c": 4.022}, "sites": [["Mn", "1a", 0, 0, 0], ["Mn", "2g", 0, 0.5, 0.482], ["Pt", "1b", 0.5, 0.5, 0]], "relaxed_in": "r²SCAN", "starting_structure": "a measured one from the Crystallography Open Database"}, "values": {"mean_linear_expansion_at_300_K_1e-6_per_K": 12.8, "expansion_by_axis_at_300_K_1e-6_per_K": {"a": 10.9, "b": 10.9, "c": 16.7}, "thermal_pressure_by_axis_at_300_K_MPa_per_K": {"a": 4.5, "b": 4.5, "c": 4.9}, "compliances_at_0_K_per_TPa": {"S11 + S12": 4.86, "S13": -2.2, "S33": 7.4}, "mean_linear_expansion_by_temperature_1e-6_per_K": {"100 K": 8.8, "200 K": 12.0, "300 K": 12.8, "400 K": 13.1, "500 K": 13.3, "700 K": 13.3, "1000 K": 13.3, "1300 K": null}, "mean_linear_expansion_from_300_to_1000_K_1e-6_per_K": 13.3, "fully_quasi_harmonic_expansion_at_300_K_1e-6_per_K": 13.7, "electrons_part_of_expansion_1e-6_per_K": -0.1, "mean_gruneisen_parameter_at_300_K": 1.71, "mean_frequency_by_third_of_the_modes_cm-1": {"lowest": 98, "middle": 168, "highest": 226}, "gruneisen_parameter_by_third_of_the_modes": {"lowest": 1.8, "middle": 1.8, "highest": 1.7}, "part_of_mean_expansion_by_third_of_the_modes_1e-6_per_K": {"lowest": 4.5, "middle": 4.5, "highest": 3.9}, "thermal_pressure_at_300_K_MPa_per_K": 4.6, "zero_point_swelling_percent_of_volume": 0.48, "volume_at_300_K_Å3_per_atom": 14.76, "density_at_300_K_g_per_cm3": 10.12, "static_bulk_modulus_GPa": 122, "bulk_modulus_at_0_K_GPa": 120, "bulk_modulus_at_300_K_GPa": 117, "heat_capacity_at_constant_pressure_at_300_K_J_per_K_mol_atoms": 24.4, "specific_heat_at_300_K_J_per_g_K": 0.271, "electrons_part_of_heat_capacity_J_per_K_mol_atoms": 0.4, "calculated_wavevectors": [{"at": "q = (0, 0, 1/8)", "percent_of_zone": 3.1, "modes_as_cm-1_and_gruneisen_parameter": [[31, 1.5], [31, 1.5], [43, 1.8], [147, 1.9], [149, 1.8], [149, 1.8], [183, 1.87], [183, 1.87], [194, 1.92], [239, 1.58], [239, 1.58], [248, 1.53]]}, {"at": "q = (0, 0, 3/8)", "percent_of_zone": 3.1, "modes_as_cm-1_and_gruneisen_parameter": [[74, 1.7], [74, 1.7], [103, 2.2], [143, 1.6], [143, 1.6], [164, 1.3], [198, 2.03], [198, 2.03], [199, 1.86], [220, 1.55], [225, 1.5], [225, 1.5]]}, {"at": "q = (1/4, 0, 1/8)", "percent_of_zone": 12.5, "modes_as_cm-1_and_gruneisen_parameter": [[56, 1.5], [70, 1.8], [91, 2.1], [146, 1.7], [154, 1.7], [159, 1.7], [181, 1.93], [186, 1.82], [201, 1.82], [226, 1.68], [234, 1.58], [244, 1.53]]}, {"at": "q = (1/4, 0, 3/8)", "percent_of_zone": 12.5, "modes_as_cm-1_and_gruneisen_parameter": [[80, 1.6], [90, 2.1], [104, 2.0], [138, 1.3], [159, 1.5], [169, 2.1], [183, 1.69], [199, 1.82], [204, 1.73], [218, 1.58], [220, 1.55], [240, 1.63]]}, {"at": "q = (1/2, 0, 1/8)", "percent_of_zone": 6.2, "modes_as_cm-1_and_gruneisen_parameter": [[88, 1.9], [94, 1.9], [109, 2.1], [147, 1.4], [159, 1.3], [178, 2.12], [183, 1.28], [190, 1.99], [191, 1.98], [225, 1.78], [229, 1.52], [229, 1.56]]}, {"at": "q = (1/2, 0, 3/8)", "percent_of_zone": 6.2, "modes_as_cm-1_and_gruneisen_parameter": [[96, 1.7], [102, 1.7], [102, 2.4], [134, 0.7], [153, 2.4], [182, 1.18], [190, 2.09], [191, 1.83], [192, 1.89], [213, 1.65], [224, 1.41], [250, 1.64]]}, {"at": "q = (1/4, 1/4, 1/8)", "percent_of_zone": 12.5, "modes_as_cm-1_and_gruneisen_parameter": [[52, 1.6], [78, 1.7], [106, 2.2], [138, 1.7], [149, 1.8], [163, 1.9], [184, 1.53], [194, 1.8], [206, 1.79], [219, 1.82], [224, 1.71], [245, 1.5]]}, {"at": "q = (1/4, 1/4, 3/8)", "percent_of_zone": 12.5, "modes_as_cm-1_and_gruneisen_parameter": [[79, 1.6], [92, 1.5], [106, 2.2], [132, 1.7], [141, 1.3], [158, 2.2], [176, 1.86], [182, 1.59], [211, 1.66], [225, 1.59], [234, 1.9], [246, 1.51]]}, {"at": "q = (1/2, 1/4, 1/8)", "percent_of_zone": 12.5, "modes_as_cm-1_and_gruneisen_parameter": [[84, 2.3], [94, 1.9], [96, 1.8], [136, 1.0], [146, 2.5], [157, 1.4], [182, 2.18], [204, 1.59], [206, 1.62], [220, 1.91], [225, 1.66], [236, 1.54]]}, {"at": "q = (1/2, 1/4, 3/8)", "percent_of_zone": 12.5, "modes_as_cm-1_and_gruneisen_parameter": [[94, 2.0], [98, 1.6], [99, 1.6], [130, 0.7], [136, 2.7], [142, 1.3], [151, 2.4], [169, 1.7], [224, 1.79], [230, 1.81], [246, 1.42], [247, 1.77]]}, {"at": "q = (1/2, 1/2, 1/8)", "percent_of_zone": 3.1, "modes_as_cm-1_and_gruneisen_parameter": [[82, 3.6], [85, 1.7], [85, 1.7], [120, 0.6], [127, 2.9], [178, 1.07], [179, 2.21], [179, 2.21], [221, 2.04], [221, 2.04], [228, 1.28], [236, 1.54]]}, {"at": "q = (1/2, 1/2, 3/8)", "percent_of_zone": 3.1, "modes_as_cm-1_and_gruneisen_parameter": [[87, 1.8], [87, 1.8], [92, 2.5], [114, 2.9], [119, 0.6], [134, 0.6], [140, 2.5], [140, 2.5], [234, 1.74], [243, 1.96], [243, 1.96], [254, 1.34]]}]}, "measured": ["Measured on Mn3Pt (Pm-3m): bulk modulus 111 GPa.", "Measured on Mn3Pt (Pm-3m): volume 14.08 Å³/atom (diffraction)."], "ground_state": {"method": "r²SCAN", "program": "dft", "energy_above_hull_meV_per_atom": 12, "magnetic_order": "antiferromagnetic"}, "notes_on_the_results": {"notes": ["As a check, a set that samples the zone more coarsely (6 special wavevectors, in supercells of up to 32 atoms) gives a mean coefficient of 12.8 × 10⁻⁶/K and a mean Grüneisen parameter of 1.70, both at 300 K. Along an axis the two sets' coefficients differ by up to 0.5 × 10⁻⁶/K. Both sets were chosen by the learned potential PET-OMat, which gives 4.7 × 10⁻⁶/K for the mean coefficient at 300 K, on a structure that the potential relaxed and DFT didn't.", "By 1300 K its length along an axis has changed by over 1.7%, beyond which this first-order theory isn't trusted. At face value, and if the crystal stays solid, its mean coefficient is 13.2 × 10⁻⁶/K at 1300 K, which isn't counted as a result.", "In the coarser set of wavevectors, the Grüneisen parameters of the groups of modes differ by up to 0.04, and their mean frequencies by up to 1%.", "No mode at these wavevectors has a negative Grüneisen parameter.", "In DFT the crystal has no imaginary mode at the wavevectors that were calculated for these numbers, near the volume that zero-point motion gives it. The electrons are smeared by 0.25 eV, which can hide an instability that comes from states near the Fermi level. The crystal is stable throughout the zone in the learned potential PET-OMat, on a structure that the potential relaxed and DFT didn't.", "A separate calculation of its harmonic spectrum, by frozen waves, found no imaginary mode at its own wavevectors.", "The remaining notes are on the crystal's structure and ground state.", "The crystal's relaxation began in space group Pm-3m with 4 atoms in the primitive cell, and didn't keep that symmetry.", "The crystal lies 12 meV per atom above another structure of this formula, one built by analogy with a form of Ni₃Pt, in space group I4/mmm."]}, "run_times": {"this_property": ["The learned potential PET-OMat, relaxation, and quasi-harmonic phonons in supercells (4-atom unit cell): 59 s on 4 vCPUs (AMD EPYC).", "r²SCAN single point, 348 runs (spin-polarised): from 16 s (8 atoms, 1,210 k-points) to 6.0 min (32 atoms, 80 k-points) on 16 vCPUs, summing to 14 h.", "Together these used 230 vCPU-hours."]}}